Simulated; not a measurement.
{"formula": "LaCu3Cr4O12", "space_group": "Im-3", "property": "magnetic ground state among collinear orders", "method": {"name": "r²SCAN+U (U = 3 eV on Cu and 1 eV on Cr)", "program": "dft", "known_error": "On oxides and halides with a U in our tests, it told rightly whether a magnet has a net moment or is an antiferromagnet in 158 of 184, missed measured ordered moments by 0.3 μB on average, and gave an order to 10 of 11 that really have none. Its competing phases and elements may have used one too. Put on one zero, their energies agreed within 0.13 meV per atom in nine of ten, but about one magnetic run in fifty ended in another state."}, "notes": ["The moments are spins alone, and a site's is that within a sphere whose radius is about 0.4 of its atom's shortest bond.", "In our tests on oxides, the gap in r²SCAN with a U missed measured ones by 0.5 eV on average, and was about as often too wide as too narrow."], "caution": "Some of these results are doubtful; see the notes after them.", "values": {"magnetic_order": "antiferromagnetic", "kind_of_order_is_decided_in_this_method": true, "net_moment_μB_per_formula_unit": 0.0, "site_moments_μB": {"Cr": [2.22, -2.22]}, "list_of_orders": [{"order": "the ground state's order (spins opposed in all of the Cr–Cr pairs at 3.67 Å and none at 5.19 Å)", "energy_meV_per_magnetic_atom": -93}, {"order": "spins opposed in 2/3 of the Cr–Cr pairs at 3.67 Å and 2/3 at 5.19 Å", "energy_meV_per_magnetic_atom": -52}, {"order": "spins opposed in half of the Cr–Cr pairs at 3.67 Å and half at 5.19 Å", "energy_meV_per_magnetic_atom": -43}, {"order": "spins opposed in 1/3 of the Cr–Cr pairs at 3.67 Å and 2/3 at 5.19 Å", "energy_meV_per_magnetic_atom": -31}, {"order": "parallel spins", "energy_meV_per_magnetic_atom": 0}]}, "structure": {"cell": {"a": 7.32}, "sites": [["La", "2a", 0, 0, 0], ["Cu", "6b", 0, 0.5, 0.5], ["Cr", "8c", 0.25, 0.25, 0.25], ["O", "24g", 0, 0.174, 0.3099]], "relaxed_in": "r²SCAN+U (U = 3 eV on Cu and 1 eV on Cr)", "starting_structure": "a calculated one from the Open Quantum Materials Database"}, "ground_state": {"method": "r²SCAN+U", "program": "dft", "energy_above_hull_meV_per_atom": 19}, "notes_on_the_results": {"notes": ["By their coarse meshes of k-points, the list's energies can be several meV off.", "Spins are opposed in all of the Cr–Cr pairs at 3.66 Å and in none at 5.18 Å. The spins form alternating (111) layers, 2.1 Å apart.", "This is the lowest state found from 17 collinear starts. The list's distances and energies, per Cr, are from rougher runs with fewer k-points, on the structure relaxed from parallel spins. With the two compared states relaxed and with the full k-points, this state lies 96 meV per Cr below parallel spins. The list leaves out further states, from −30 up. In the list, the state at 0 is a metal.", "The electrons with a U may settle in several states, and this is the lowest that a search found in this cell."]}}